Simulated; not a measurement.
{"material": "amorphous Nb₁O₁.₈₂N₀.₄₅ on monolayer MoSe₂", "family": "amorphous insulators on monolayer channels", "design": {"channel": "MoSe2", "host": "Nb", "guest": null, "share": 0.1, "nitrogen": 0.2}, "what": "one periodic stack of amorphous Nb₁O₁.₈₂N₀.₄₅ and monolayer MoSe₂, with two interfaces", "formula": "Mo12Nb37H8N17O71Se24", "method": "A stack is periodic, with one perfect trigonal prismatic sheet of 12 formula units between the two faces of a film of the insulator. The film was melted and quenched alone by the learned potential PET-MAD, with every mass set to 25 u, and four hydrogens on each face, which extra anions balance (two H₂O in an oxide). Restraints kept it within 21 Å, the anions apart, and each hydrogen on an anion near its face. That potential, with D3's dispersion, laid the sheet on the film and set the stack's height. Then r²SCAN+rVV10 relaxed its atoms for up to about eight steps at Γ, and r²SCAN at one other k-point lined up the sheet and the film's middle by the potentials at their atoms. The insulator's edges are medians over 6 cells of the glass alone, which PET-MAD quenched and r²SCAN relaxed. They are from PBE0 with 1/ε∞ of exact exchange, in one snapshot of PET-MAD's zero-point and 300 K vibrations. The sheet is cut from the 2H crystal, as r²SCAN+rVV10 relaxes that. Its edges are the free sheet's in HSE06, each moved as spin–orbit coupling moves r²SCAN's. The code is our DFT code, but for the crystal, the spin–orbit shifts and the glass's ε∞, which are VASP's.", "check_against_measurements": {"summary": "This method failed its check, against 20 barriers for holes by photoemission on MoS₂ and WS₂ of one or more layers. A change of insulator was 1.31 eV off (root mean square), where 0.5 was allowed and predicting no change gives 1.28. The values were 1.0 eV off, and the worst, one each of TiO₂ and ZnO, 2.5 eV. Three changes of channel on silica were 0.95 eV off, against 0.57. Six conduction edges by internal photoemission were from 0.4 eV too low to 1.4 eV too high. These figures are from before hydrogen was tethered to the anions in the melt. The channel's gap, which the barrier for electrons subtracts, is unchecked, as are the density, the permittivity and the bonds.", "properties": {}}, "caveats": ["The barriers rest on the dipoles of the film's faces, which the potential and the assumed amount of hydrogen set, and the standard errors leave that out. The potential feels no long-range field, and nothing keeps a film unpolarised. So a stack's barriers are for the film's middle, between faces whose own can differ by 2 eV. An insulator that is grown on a sheet may meet it quite differently, and its screening of the sheet's gap isn't included.", "A stack has a gap if r²SCAN gives it over 0.3 eV at its one k-point. The others are averaged in, and the mean is unsound if they are the majority.", "By our own rule, a cell is partly crystallised if its cations' strongest Bragg peak is over half a perfect crystal's. Glassy ones have 0.15 to 0.4 of it, and some lie between.", "The hybrid's gaps of these glasses can miss those of real films by about 2 eV either way. Silica's is 9.9 eV against a measured 8.9 (Afanas'ev and Stesmans, 2000).", "The quick quench leaves defects in some films, such as molecules of water, or silicon with under four anions."], "this_stack": {"electron_barrier_ev": -0.322, "hole_barrier_ev": 2.265, "r2scan_gap_at_one_k_point_ev": 1.105}, "mean_of_all_stacks": {"electron_barrier_ev": -0.264, "hole_barrier_ev": 2.208, "percent_with_a_gap": 93.75}, "partly_crystallised": false, "strongest_bragg_peak_of_the_cations": 0.242, "closest_pair_across_without_hydrogen": {"atoms": "Se–O", "angstrom": 2.82}, "hydrogens_on_no_anion": 0, "oxygens_with_two_or_more_hydrogens": 3, "quench_ps": 13.8, "structure_from_learned_potential": {"lattice_angstrom": [[11.46, 0.0, 0.0], [-5.73, 9.924, 0.0], [0.0, 0.0, 25.543]], "sites_fractional": [["Mo", 0.1725, 0.6688, 0.0626], ["Se", 0.8379, 0.3338, 0.9984], ["Se", 0.8395, 0.3367, 0.1284], ["Mo", 0.34, 0.0018, 0.0634], ["Se", 0.0053, 0.6668, 0.9972], ["Se", 0.0052, 0.6694, 0.1266], ["Mo", 0.1728, 0.1689, 0.0631], ["Se", 0.8388, 0.8361, 0.9965], ["Se", 0.8415, 0.837, 0.1249], ["Mo", 0.3389, 0.5019, 0.0631], ["Se", 0.0071, 0.1702, 0.9978], ["Se", 0.0051, 0.1685, 0.1278], ["Mo", 0.5043, 0.8343, 0.0633], ["Se", 0.1723, 0.5014, 0.9983], ["Se", 0.1723, 0.503, 0.1277], ["Mo", 0.506, 0.3345, 0.0638], ["Se", 0.1754, 0.0044, 0.9975], ["Se", 0.1711, 0.0001, 0.127], ["Mo", 0.6728, 0.6683, 0.0618], ["Se", 0.3399, 0.3354, 0.9991], ["Se", 0.3387, 0.3356, 0.1281], ["Mo", 0.8401, 0.0033, 0.0622], ["Se", 0.5048, 0.6684, 0.9977], ["Se", 0.5072, 0.6684, 0.1271], ["Mo", 0.6721, 0.1696, 0.0642], ["Se", 0.3396, 0.8358, 0.998], ["Se", 0.3382, 0.8339, 0.128], ["Mo", 0.8383, 0.501, 0.0626], ["Se", 0.506, 0.1684, 0.9992], ["Se", 0.5052, 0.168, 0.1291], ["Mo", 0.0068, 0.8357, 0.061], ["Se", 0.671, 0.4998, 0.9977], ["Se", 0.6735, 0.5036, 0.1275], ["Mo", 0.0054, 0.3357, 0.0632], ["Se", 0.6705, 0.0029, 0.9997], ["Se", 0.6726, 0.0009, 0.128], ["O", 0.5535, 0.0085, 0.7787], ["O", 0.4541, 0.8599, 0.524], ["O", 0.8475, 0.6596, 0.7612], ["O", 0.2639, 0.6768, 0.748], ["O", 0.6895, 0.4469, 0.5795], ["O", 0.2192, 0.7747, 0.3231], ["Nb", 0.8226, 0.6164, 0.436], ["Nb", 0.0047, 0.1569, 0.7593], ["Nb", 0.144, 0.7732, 0.39], ["Nb", 0.7066, 0.1471, 0.4586], ["Nb", 0.7251, 0.6244, 0.557], ["O", 0.6612, 0.9403, 0.4582], ["O", 0.7322, 0.2594, 0.7442], ["Nb", 0.5141, 0.5461, 0.4572], ["O", 0.1594, 0.1735, 0.7147], ["N", 0.0999, 0.2005, 0.5132], ["Nb", 0.3592, 0.0944, 0.432], ["O", 0.0537, 0.5631, 0.3712], ["N", 0.8264, 0.7416, 0.6112], ["O", 0.5634, 0.5676, 0.6049], ["O", 0.6154, 0.0455, 0.6609], ["O", 0.4842, 0.0155, 0.4376], ["O", 0.2651, 0.7452, 0.4322], ["Nb", 0.4279, 0.6461, 0.7646], ["Nb", 0.4763, 0.7311, 0.5506], ["Nb", 0.3065, 0.1125, 0.713], ["O", 0.1095, 0.2486, 0.8163], ["Nb", 0.4585, 0.8316, 0.4333], ["Nb", 0.3212, 0.8645, 0.7891], ["O", 0.7393, 0.6461, 0.8687], ["O", 0.3935, 0.3847, 0.6845], ["O", 0.6289, 0.7064, 0.5179], ["N", 0.4756, 0.7922, 0.3636], ["Nb", 0.7464, 0.215, 0.3142], ["O", 0.7491, 0.8438, 0.3199], ["Nb", 0.6856, 0.6131, 0.8053], ["Nb", 0.5621, 0.3869, 0.3438], ["O", 0.7282, 0.7206, 0.2196], ["O", 0.5052, 0.2496, 0.4045], ["Nb", 0.9632, 0.1688, 0.5579], ["N", 0.3603, 0.1578, 0.5029], ["O", 0.6813, 0.0876, 0.2659], ["O", 0.8345, 0.1692, 0.5095], ["O", 0.2555, 0.9673, 0.3758], ["O", 0.0821, 0.9255, 0.5714], ["O", 0.5903, 0.8069, 0.6085], ["O", 0.6469, 0.3046, 0.3052], ["O", 0.4383, 0.6655, 0.4657], ["O", 0.3858, 0.2564, 0.3142], ["Nb", 0.6585, 0.9341, 0.8087], ["N", 0.1074, 0.9345, 0.6859], ["O", 0.8526, 0.9677, 0.54], ["N", 0.3589, 0.9856, 0.7294], ["O", 0.4282, 0.9333, 0.2597], ["O", 0.6623, 0.4282, 0.7947], ["O", 0.0692, 0.4753, 0.5158], ["N", 0.2499, 0.5582, 0.2996], ["Nb", 0.2759, 0.2498, 0.5364], ["O", 0.4952, 0.7409, 0.2521], ["N", 0.1366, 0.8162, 0.7874], ["Nb", 0.6311, 0.7037, 0.2735], ["O", 0.2141, 0.2689, 0.6076], ["O", 0.4779, 0.4672, 0.393], ["O", 0.4781, 0.5186, 0.8013], ["O", 0.7304, 0.726, 0.4189], ["O", 0.2685, 0.4645, 0.7579], ["O", 0.7106, 0.1342, 0.3797], ["Nb", 0.1095, 0.5079, 0.7194], ["N", 0.6643, 0.5009, 0.482], ["O", 0.0894, 0.6775, 0.5654], ["O", 0.0024, 0.9817, 0.7811], ["O", 0.1772, 0.9008, 0.4667], ["O", 0.0115, 0.3377, 0.596], ["Nb", 0.5628, 0.409, 0.6486], ["N", 0.3988, 0.4144, 0.5041], ["O", 0.3579, 0.9568, 0.8525], ["O", 0.5248, 0.2152, 0.8738], ["Nb", 0.1068, 0.4361, 0.3381], ["O", 0.4498, 0.2958, 0.5878], ["O", 0.9706, 0.0793, 0.6249], ["O", 0.7357, 0.4984, 0.3791], ["O", 0.8198, 0.0686, 0.7717], ["O", 0.2402, 0.1705, 0.4074], ["N", 0.9966, 0.6368, 0.457], ["O", 0.5813, 0.5271, 0.2971], ["O", 0.9711, 0.4994, 0.7639], ["N", 0.8766, 0.7538, 0.5031], ["O", 0.8505, 0.337, 0.4378], ["N", 0.9178, 0.9915, 0.4232], ["Nb", 0.0105, 0.8399, 0.7509], ["O", 0.2301, 0.5102, 0.6566], ["Nb", 0.0236, 0.4755, 0.4471], ["Nb", 0.7884, 0.4405, 0.7449], ["O", 0.1939, 0.1375, 0.246], ["O", 0.9634, 0.7645, 0.3797], ["Nb", 0.2163, 0.34, 0.6715], ["O", 0.3404, 0.3294, 0.876], ["N", 0.6998, 0.9773, 0.8744], ["O", 0.4424, 0.7752, 0.8145], ["O", 0.0416, 0.9975, 0.3222], ["O", 0.9342, 0.3332, 0.3029], ["O", 0.1432, 0.2836, 0.3287], ["N", 0.0406, 0.3117, 0.7149], ["O", 0.6295, 0.5746, 0.6976], ["O", 0.7354, 0.4366, 0.6759], ["Nb", 0.5551, 0.3214, 0.5204], ["Nb", 0.1164, 0.53, 0.591], ["Nb", 0.7975, 0.8841, 0.4764], ["O", 0.1366, 0.4209, 0.4122], ["O", 0.0437, 0.5536, 0.6597], ["Nb", 0.368, 0.7466, 0.3036], ["Nb", 0.9807, 0.923, 0.6326], ["O", 0.8266, 0.8634, 0.6908], ["O", 0.3438, 0.204, 0.7808], ["Nb", 0.8954, 0.8859, 0.365], ["Nb", 0.3095, 0.3344, 0.8104], ["Nb", 0.2056, 0.1677, 0.3375], ["O", 0.6522, 0.762, 0.7885], ["Nb", 0.0621, 0.7932, 0.5187], ["O", 0.5097, 0.7237, 0.7032], ["O", 0.2994, 0.6035, 0.5693], ["Nb", 0.6643, 0.7303, 0.6601], ["N", 0.6309, 0.2188, 0.5048], ["Nb", 0.5692, 0.109, 0.7123], ["N", 0.4807, 0.2157, 0.6824], ["H", 0.5309, 0.9961, 0.2584], ["H", 0.3881, 0.9838, 0.2732], ["H", 0.1053, 0.0952, 0.2304], ["H", 0.2529, 0.2116, 0.2234], ["H", 0.5775, 0.2733, 0.8453], ["H", 0.4636, 0.2475, 0.8827], ["H", 0.7275, 0.0093, 0.9115], ["H", 0.4289, 0.0507, 0.8611]]}, "structure_after_r2scan": {"lattice_angstrom": [[11.46, 0.0, 0.0], [-5.73, 9.924, 0.0], [0.0, 0.0, 25.543]], "sites_fractional": [["Mo", 0.2211, 0.6496, 0.0636], ["Se", 0.8868, 0.3155, 0.9996], ["Se", 0.8886, 0.3177, 0.1299], ["Mo", 0.3887, 0.9833, 0.0641], ["Se", 0.0539, 0.6481, 0.9982], ["Se", 0.055, 0.6508, 0.1284], ["Mo", 0.2211, 0.1495, 0.0638], ["Se", 0.8875, 0.8167, 0.9981], ["Se", 0.8914, 0.8161, 0.1277], ["Mo", 0.3869, 0.4824, 0.0636], ["Se", 0.0546, 0.1502, 0.999], ["Se", 0.0547, 0.1494, 0.1293], ["Mo", 0.5534, 0.8152, 0.0645], ["Se", 0.2202, 0.4822, 0.9986], ["Se", 0.2214, 0.4839, 0.1291], ["Mo", 0.5548, 0.3161, 0.0647], ["Se", 0.2235, 0.9846, 0.9982], ["Se", 0.2202, 0.9816, 0.1283], ["Mo", 0.7212, 0.6501, 0.0637], ["Se", 0.3887, 0.3159, 0.9992], ["Se", 0.3871, 0.3161, 0.1292], ["Mo", 0.889, 0.9828, 0.0643], ["Se", 0.5538, 0.6497, 0.9986], ["Se", 0.553, 0.6476, 0.1285], ["Mo", 0.7213, 0.1501, 0.0655], ["Se", 0.3886, 0.8169, 0.9987], ["Se", 0.3868, 0.8155, 0.1291], ["Mo", 0.8875, 0.4831, 0.0641], ["Se", 0.5563, 0.1502, 0.9997], ["Se", 0.5539, 0.1493, 0.1302], ["Mo", 0.0554, 0.8163, 0.0624], ["Se", 0.7204, 0.4824, 0.999], ["Se", 0.7216, 0.4844, 0.1294], ["Mo", 0.0544, 0.3166, 0.0644], ["Se", 0.7215, 0.9836, 0.0013], ["Se", 0.7213, 0.9814, 0.1299], ["O", 0.5201, 0.0045, 0.776], ["O", 0.4481, 0.8736, 0.5259], ["O", 0.8165, 0.66, 0.7579], ["O", 0.2452, 0.6867, 0.7399], ["O", 0.7081, 0.4651, 0.5717], ["O", 0.2071, 0.7793, 0.3208], ["Nb", 0.823, 0.6261, 0.4365], ["Nb", 0.9714, 0.1455, 0.7598], ["Nb", 0.143, 0.7824, 0.3886], ["Nb", 0.7007, 0.1523, 0.4555], ["Nb", 0.7234, 0.6333, 0.5599], ["O", 0.6544, 0.9433, 0.4598], ["O", 0.7038, 0.2565, 0.7352], ["Nb", 0.5054, 0.5527, 0.4591], ["O", 0.1218, 0.1665, 0.7111], ["N", 0.101, 0.2038, 0.5076], ["Nb", 0.3623, 0.1087, 0.4312], ["O", 0.0526, 0.5711, 0.3733], ["N", 0.8198, 0.7477, 0.6157], ["O", 0.5583, 0.5778, 0.6058], ["O", 0.5612, 0.031, 0.6565], ["O", 0.4857, 0.0264, 0.4373], ["O", 0.2589, 0.7558, 0.4356], ["Nb", 0.4005, 0.6514, 0.762], ["Nb", 0.4748, 0.7459, 0.5497], ["Nb", 0.2791, 0.1253, 0.7155], ["O", 0.0692, 0.2445, 0.8154], ["Nb", 0.451, 0.8394, 0.4328], ["Nb", 0.2904, 0.864, 0.7876], ["O", 0.7019, 0.6362, 0.8652], ["O", 0.3408, 0.3724, 0.6812], ["O", 0.6261, 0.715, 0.5174], ["N", 0.4687, 0.8026, 0.3634], ["Nb", 0.7421, 0.229, 0.3129], ["O", 0.748, 0.8645, 0.3236], ["Nb", 0.6515, 0.6078, 0.8015], ["Nb", 0.5622, 0.4107, 0.3418], ["O", 0.7418, 0.7691, 0.2207], ["O", 0.503, 0.2643, 0.4047], ["Nb", 0.9613, 0.1699, 0.5512], ["N", 0.3637, 0.1632, 0.504], ["O", 0.6777, 0.1031, 0.2648], ["O", 0.8301, 0.1692, 0.5073], ["O", 0.264, 0.973, 0.3764], ["O", 0.0742, 0.9288, 0.5735], ["O", 0.5935, 0.8222, 0.6065], ["O", 0.6433, 0.3194, 0.306], ["O", 0.434, 0.6784, 0.4679], ["O", 0.3871, 0.281, 0.314], ["Nb", 0.6249, 0.9325, 0.8084], ["N", 0.0778, 0.9295, 0.6869], ["O", 0.8611, 0.9705, 0.5431], ["N", 0.3231, 0.9911, 0.7302], ["O", 0.4191, 0.9453, 0.2603], ["O", 0.632, 0.4241, 0.7905], ["O", 0.0523, 0.4697, 0.5202], ["N", 0.2474, 0.5677, 0.3012], ["Nb", 0.272, 0.2469, 0.5361], ["O", 0.4917, 0.756, 0.2528], ["N", 0.1026, 0.803, 0.7872], ["Nb", 0.6364, 0.7314, 0.2731], ["O", 0.2071, 0.2221, 0.6064], ["O", 0.4797, 0.4856, 0.3919], ["O", 0.4458, 0.5168, 0.7953], ["O", 0.738, 0.7447, 0.4191], ["O", 0.2268, 0.4782, 0.7698], ["O", 0.7055, 0.1421, 0.378], ["Nb", 0.0918, 0.5047, 0.7185], ["N", 0.656, 0.5129, 0.4798], ["O", 0.1052, 0.6941, 0.5636], ["O", 0.9782, 0.9805, 0.7823], ["O", 0.1683, 0.914, 0.4669], ["O", 0.0402, 0.3364, 0.5977], ["Nb", 0.5062, 0.408, 0.6548], ["N", 0.3916, 0.4218, 0.5046], ["O", 0.3262, 0.9575, 0.85], ["O", 0.4932, 0.2123, 0.8741], ["Nb", 0.1033, 0.444, 0.3394], ["O", 0.4583, 0.3192, 0.5865], ["O", 0.9627, 0.1009, 0.6278], ["O", 0.736, 0.5104, 0.3797], ["O", 0.7875, 0.0635, 0.7716], ["O", 0.2382, 0.1741, 0.4046], ["N", 0.9911, 0.6405, 0.4596], ["O", 0.5958, 0.5534, 0.2952], ["O", 0.9461, 0.5038, 0.7542], ["N", 0.8728, 0.7592, 0.5044], ["O", 0.8537, 0.3425, 0.4361], ["N", 0.9165, 0.0034, 0.4258], ["Nb", 0.9818, 0.8349, 0.7514], ["O", 0.2106, 0.4956, 0.6596], ["Nb", 0.0216, 0.4818, 0.4486], ["Nb", 0.7573, 0.4366, 0.7404], ["O", 0.2116, 0.1211, 0.2499], ["O", 0.965, 0.7757, 0.3821], ["Nb", 0.1387, 0.3023, 0.658], ["O", 0.3022, 0.3523, 0.8776], ["N", 0.6579, 0.9766, 0.8742], ["O", 0.4087, 0.7727, 0.8135], ["O", 0.0415, 0.0034, 0.324], ["O", 0.931, 0.3457, 0.3042], ["O", 0.1346, 0.2877, 0.3282], ["N", 0.009, 0.3042, 0.7125], ["O", 0.5874, 0.5799, 0.7023], ["O", 0.6932, 0.4463, 0.6758], ["Nb", 0.5637, 0.3403, 0.5197], ["Nb", 0.1178, 0.5429, 0.5904], ["Nb", 0.7938, 0.8912, 0.4769], ["O", 0.1366, 0.4303, 0.4137], ["O", 0.0258, 0.5437, 0.6531], ["Nb", 0.3619, 0.7564, 0.3025], ["Nb", 0.9654, 0.9321, 0.6322], ["O", 0.8066, 0.8764, 0.6901], ["O", 0.3093, 0.2132, 0.7827], ["Nb", 0.8929, 0.8968, 0.3674], ["Nb", 0.2719, 0.3452, 0.8119], ["Nb", 0.2033, 0.1774, 0.3349], ["O", 0.6197, 0.7616, 0.7886], ["Nb", 0.061, 0.8053, 0.5194], ["O", 0.4891, 0.7381, 0.701], ["O", 0.3035, 0.6168, 0.5746], ["Nb", 0.6439, 0.7379, 0.6619], ["N", 0.636, 0.2347, 0.5008], ["Nb", 0.532, 0.102, 0.7101], ["N", 0.4538, 0.2201, 0.6845], ["H", 0.5199, 0.0096, 0.2577], ["H", 0.3756, 0.9943, 0.2721], ["H", 0.1306, 0.0633, 0.2304], ["H", 0.2769, 0.1871, 0.226], ["H", 0.5369, 0.271, 0.8445], ["H", 0.4393, 0.2468, 0.8895], ["H", 0.6871, 0.999, 0.9122], ["H", 0.3946, 0.0517, 0.8607]]}, "definitions": "The barrier for holes is the channel's valence edge less the insulator's, and that for electrons is the insulator's conduction edge less the channel's. By our own rule, the glass's valence edge passes over one filled level for every 20 anions, which in oxides usually puts it 0.2 to 0.7 eV under the highest, and with nitrogen can put it further. Its conduction edge passes over up to as many empty levels that are spread over fewer than ten atoms.", "run_times": ["r²SCAN and HSE06 on the channel in our DFT code, 2 runs (3 to 12 atoms): 10 to 58 s each on 16 vCPUs (AMD EPYC).", "melt, quench and vibrations of the glass with PET-MAD, 6 runs (101 atoms): 862 to 1,415 s each on 4 vCPUs (AMD EPYC, Intel Xeon).", "r²SCAN relaxation of the glass in our DFT code, 6 runs (101 atoms): 266 to 658 s each on 16 vCPUs (AMD EPYC).", "levels of the glass in our DFT code, once with HSE06 and twice with dielectric-dependent PBE0, 6 runs (101 atoms): 251 to 495 s each on 16 vCPUs (AMD EPYC, Intel Xeon).", "melt and quench of the film with PET-MAD, 16 runs (133 atoms): 826 to 2,323 s each on 4 vCPUs (AMD EPYC, Intel Xeon).", "relaxation of the sheet on the film with PET-MAD and D3, 16 runs (169 atoms): 277 to 820 s each on 4 vCPUs (AMD EPYC, Intel Xeon).", "r²SCAN+rVV10 relaxation of the stack in our DFT code, 16 runs (169 atoms): 82 to 220 s each on 16 vCPUs (AMD EPYC)."]}